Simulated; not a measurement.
{"formula": "NH4MnAs3S6", "space_group": "R3", "property": "phonon spectrum", "method": {"name": "harmonic phonons by finite displacements in r²SCAN", "program": "The DFT code for the forces and phonopy 4.13 for the interpolation, with our own scripts for the force constants and sums", "known_error": "In our tests of r²SCAN on magnetic insulators, mostly with a U, the highest optical frequency at Γ, without any longitudinal shift, was typically 1% from the measured one and at worst 35% (17 crystals), and the entropy, which lacks the spins' part, up to 22% too low (4)."}, "notes": ["The force constants are from frozen waves at 8 distinct wavevectors, on a superlattice that is at least 13 Å across. One further wave was calculated apart, and the interpolation doesn't use it.", "Its magnetic state has less symmetry than its space group, as has any distortion that comes with it, which can split modes, and where it makes two kinds of one named point, the softer is listed.", "The LO–TO splitting is from Born charges and ε∞ found by perturbation theory with PBEsol+U, on the crystal as relaxed in PBEsol+U, with a U of 3.9 eV on Mn, so the longitudinal modes and the highest frequency are less sure than the rest.", "The optical frequencies at Γ are without the shift of the longitudinal modes.", "The sums over the modes are given whether or not the crystal survives to each temperature, and leave out anharmonicity, thermal expansion and the spins' part.", "An instability between the calculated wavevectors could be missed, as could a weak one to a uniform strain.", "The Debye temperature is that of a Debye spectrum with the same mean frequency, and can lie far from the usual one, which rests on the sound waves.", "Wavevectors q are in the reciprocal axes of the conventional cell.", "The remaining notes are on the crystal's structure and ground state.", "r²SCAN can choose the wrong magnetic order, or give one to a crystal that really has none."], "caution": "Some of these results are doubtful; see the notes after them.", "values": {"has_imaginary_modes": false, "highest_frequency_cm-1": 3397, "optical_frequencies_at_gamma_cm-1": [79, 79, 90, 93, 93, 108, 108, 113, 113, 113, 122, 142, 148, 148, 159, 165, 165, 217, 217, 224, 226, 227, 235, 256, 290, 290, 351, 351, 351, 368, 406, 406, 416, 1439, 1449, 1450, 1691, 1691, 3193, 3247, 3247, 3393], "highest_longitudinal_frequency_at_gamma_cm-1": 3395, "frequencies_at_zone_boundary_cm-1": {"q = (1/2, 0, 1/2)": [36, 43, 57, 65, 80, 82, 95, 98, 103, 108, 118, 120, 122, 130, 133, 141, 144, 162, 168, 170, 212, 215, 223, 231, 232, 241, 255, 290, 304, 346, 351, 362, 367, 406, 414, 416, 1439, 1448, 1453, 1691, 1694, 3194, 3248, 3251, 3395], "q = (0, 1/2, 1)": [41, 55, 61, 71, 74, 86, 92, 100, 103, 110, 114, 117, 125, 129, 132, 144, 148, 166, 168, 170, 211, 216, 223, 225, 230, 238, 254, 290, 304, 344, 349, 364, 367, 405, 412, 416, 1439, 1448, 1451, 1693, 1697, 3195, 3248, 3249, 3396], "q = (0, 0, 3/2)": [41, 41, 73, 74, 74, 88, 98, 98, 105, 105, 107, 118, 118, 129, 146, 146, 155, 163, 170, 170, 213, 214, 218, 226, 226, 231, 254, 296, 296, 345, 345, 368, 368, 407, 407, 419, 1439, 1448, 1448, 1697, 1697, 3197, 3247, 3247, 3397]}, "dispersion_cm-1": {"(ζ, 0, 0)": {"ζ = 0": [0, 0, 0, 79, 80, 90, 93, 93, 108, 110, 113, 113, 116, 122, 142, 148, 150, 159, 165, 168, 217, 221, 224, 226, 235, 244, 256, 290, 310, 351, 351, 354, 367, 406, 412, 416, 1439, 1449, 1453, 1691, 1691, 3193, 3247, 3257, 3393], "ζ = 3/4*": [28, 48, 55, 72, 79, 84, 94, 98, 104, 109, 114, 116, 124, 130, 141, 145, 149, 162, 166, 170, 210, 217, 223, 227, 229, 234, 256, 290, 302, 343, 351, 365, 367, 405, 410, 419, 1439, 1448, 1451, 1694, 1696, 3196, 3247, 3249, 3396], "ζ = 3/2": [41, 55, 61, 71, 74, 86, 92, 100, 103, 110, 114, 117, 125, 129, 132, 144, 148, 166, 168, 170, 211, 216, 223, 225, 230, 238, 254, 290, 304, 344, 349, 364, 367, 405, 412, 416, 1439, 1448, 1451, 1693, 1697, 3195, 3248, 3249, 3396]}, "(ζ, ζ, 0)": {"ζ = 0": [0, 0, 0, 79, 80, 90, 93, 93, 108, 110, 113, 113, 116, 122, 142, 148, 150, 159, 165, 168, 217, 221, 224, 226, 235, 244, 256, 290, 310, 351, 351, 354, 367, 406, 412, 416, 1439, 1449, 1453, 1691, 1691, 3193, 3247, 3257, 3393], "ζ = 1/3*": [35, 47, 59, 67, 77, 82, 97, 99, 106, 111, 115, 119, 122, 127, 136, 140, 147, 163, 168, 171, 212, 216, 224, 226, 231, 239, 254, 290, 305, 344, 351, 362, 368, 406, 413, 416, 1439, 1448, 1451, 1692, 1695, 3195, 3248, 3251, 3395], "ζ = 1/2": [41, 55, 61, 71, 74, 86, 92, 100, 103, 110, 114, 117, 125, 129, 132, 144, 148, 166, 168, 170, 211, 216, 223, 225, 230, 238, 254, 290, 304, 344, 349, 364, 367, 405, 412, 416, 1439, 1448, 1451, 1693, 1697, 3195, 3248, 3249, 3396]}, "(0, 0, ζ)": {"ζ = 0": [0, 0, 0, 79, 79, 90, 93, 93, 108, 108, 113, 113, 114, 128, 148, 148, 149, 160, 165, 165, 217, 217, 226, 227, 228, 240, 261, 290, 290, 351, 351, 364, 368, 406, 406, 419, 1440, 1449, 1450, 1691, 1691, 3194, 3247, 3247, 3395], "ζ = 3/4": [24, 36, 56, 74, 80, 89, 91, 100, 107, 108, 110, 113, 118, 135, 143, 148, 154, 162, 163, 168, 211, 219, 225, 225, 229, 234, 258, 286, 300, 343, 354, 365, 367, 404, 409, 419, 1440, 1447, 1451, 1693, 1694, 3196, 3247, 3247, 3396], "ζ = 3/2": [41, 41, 73, 74, 74, 88, 98, 98, 105, 105, 107, 118, 118, 129, 146, 146, 155, 163, 170, 170, 213, 214, 218, 226, 226, 231, 254, 296, 296, 345, 345, 368, 368, 407, 407, 419, 1439, 1448, 1448, 1697, 1697, 3197, 3247, 3247, 3397]}}, "density_of_states": {"bin_width_cm-1": 200, "percent_of_modes": [44, 29, 7, 0, 0, 0, 0, 7, 4, 0, 0, 0, 0, 0, 0, 2, 7]}, "mean_frequency_cm-1": 619, "mean_frequency_by_element_cm-1": {"N": 576, "H": 1687, "Mn": 134, "As": 167, "S": 221}, "debye_temperature_of_the_mean_frequency_K": 1187, "widest_gap_cm-1": 1496, "branch_groups": [{"branches": 20, "range_cm-1": [0, 174], "kinetic_energy_percent": {"S": 40, "As": 33, "Mn": 12, "N": 11}}, {"branches": 6, "range_cm-1": [209, 244], "kinetic_energy_percent": {"S": 53, "H": 31}}, {"branches": 1, "range_cm-1": [254, 261], "kinetic_energy_percent": {"S": 83, "As": 13}}, {"branches": 2, "range_cm-1": [287, 310], "kinetic_energy_percent": {"S": 80, "As": 18}}, {"branches": 4, "range_cm-1": [343, 368], "kinetic_energy_percent": {"S": 55, "H": 25, "As": 20}}, {"branches": 3, "range_cm-1": [404, 420], "kinetic_energy_percent": {"S": 72, "As": 27}}, {"branches": 1, "range_cm-1": [1439, 1440], "kinetic_energy_percent": {"H": 87, "N": 13}}, {"branches": 2, "range_cm-1": [1447, 1453], "kinetic_energy_percent": {"H": 86, "N": 14}}, {"branches": 2, "range_cm-1": [1691, 1697], "kinetic_energy_percent": {"H": 100}}, {"branches": 1, "range_cm-1": [3193, 3197], "kinetic_energy_percent": {"H": 99}}, {"branches": 2, "range_cm-1": [3246, 3257], "kinetic_energy_percent": {"H": 91}}, {"branches": 1, "range_cm-1": [3393, 3397], "kinetic_energy_percent": {"H": 93}}], "zero_point_energy_meV_per_atom": 115.1, "vibrational_free_energy_meV_per_atom": {"50 K": 115, "100 K": 111, "200 K": 96, "298 K": 73, "600 K": -31, "1000 K": -219}, "vibrational_entropy_J_per_K_mol_atoms": {"50 K": 3.3, "100 K": 9.2, "200 K": 19.0, "298 K": 25.9, "600 K": 39.5, "1000 K": 50.4}, "isochoric_heat_capacity_J_per_K_mol_atoms": {"50 K": 5.7, "100 K": 11.4, "200 K": 16.5, "298 K": 18.3, "600 K": 20.5, "1000 K": 22.1}, "isochoric_specific_heat_at_298_K_J_per_g_K": 0.56, "mean_on_site_force_constant_N_per_m": {"N": 1016, "H": 255, "Mn": 70, "As": 185, "S": 117}, "rms_displacement_along_one_axis_at_298_K_Å": null, "rms_displacement_along_one_axis_at_0_K_Å": null, "rms_displacement_by_axis_at_298_K_Å": null}, "structure": {"cell": {"a": 9.262, "c": 11.117}, "sites": [["N", "3a", 0, 0, 0], ["H", "3a", 0, 0, 0.0922], ["H", "9b", 0.0488, 0.1214, 0.9707], ["Mn", "3a", 0, 0, 0.3807], ["As", "9b", 0.15, 0.4415, 0.3285], ["S", "9b", 0.0454, 0.8108, 0.5488], ["S", "9b", 0.1305, 0.4156, 0.9282]], "relaxed_in": "r²SCAN", "starting_structure": "a measured one from the Crystallography Open Database"}, "ground_state": {"method": "r²SCAN", "program": "dft", "energy_above_hull_meV_per_atom": 0, "magnetic_order": "antiferromagnetic"}, "notes_on_the_results": {"notes": ["No mode is imaginary at the wavevectors that were calculated. Between them the interpolation dips to 12i cm⁻¹ in a few modes, which is probably its own error. Calculated directly at q = (0, 0, 3/4), where it gave 12i, the lowest mode is 24 cm⁻¹. At its other dips, calculated directly, the lowest mode is 18 cm⁻¹ at q = (0, 1/8, 1/4).", "The zone's boundary is listed only where a wave doubles the cell. The softest mode there has 48% of its kinetic energy on As, 39% on S and 12% on Mn, and moves the atoms mostly along c.", "The displacements are unsettled and may be far off, and the sums at 50 to 200 K are less sure than the rest, since they rest on the longest waves, which the interpolation makes too soft.", "The forces are those of its calculated antiferromagnetic order at 0 K.", "The dispersion's lines are in the reciprocal axes of the conventional cell, and run from Γ up to the wave that doubles the primitive cell. A point with * is interpolated, which is least sure for the lowest branches, and can make a real mode imaginary. At ζ = 0 the longitudinal modes have their shift for that direction. The moments make some equivalent directions unlike. Each line is only one of those, and its indices don't say which. Here the interpolation may well make the lowest modes too soft.", "The remaining notes are on the crystal's structure and ground state.", "Without a U, the gap in r²SCAN of a compound with moments on an open d shell can be several times too narrow."]}, "run_times": {"this_property": ["r²SCAN single point, 516 runs (spin-polarised): from 19 s (30 atoms, 64 k-points) to 6.0 min (240 atoms, 9 k-points) on 16 vCPUs (AMD EPYC), summing to 10 h.", "PBEsol+U single point (30 atoms, 16 k-points, spin-polarised): 13 s on 16 vCPUs (AMD EPYC).", "PBEsol+U relaxation, 2 runs (30 atoms, spin-polarised): 30 s (16 k-points, 9 steps) and 38 s (72 k-points, 2 steps) on 16 vCPUs (AMD EPYC).", "PBEsol+U single point with band energies, 4 runs (30 atoms, 72 k-points, spin-polarised): from 37 s (bands at 15 k-points) to 96 s (bands at 85 k-points) on 16 vCPUs (AMD EPYC), summing to 4.2 min.", "PBEsol+U DFPT permittivity and Born charges with their ground state (30 atoms, 36 k-points, further k-points of its own for the field's response, spin-polarised): 1.9 min on 16 vCPUs (AMD EPYC).", "phonopy, phonon spectrum and thermal properties from given force constants (15 atoms): 7 s on 4 vCPUs (AMD EPYC).", "phonopy, phonon density of states from given force constants (15 atoms): 3 s on 4 vCPUs (AMD EPYC).", "phonopy, phonon dispersion from given force constants (15 atoms): 2 s on 4 vCPUs (AMD EPYC).", "Together these used 167 vCPU-hours."]}}